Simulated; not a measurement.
{"formula": "ZrTi5Nb2", "space_group": "Fmm2", "property": "relaxed structure and formation energy", "method": {"name": "r²SCAN", "program": "dft", "known_error": "On alloys and other crystals with few anions or none in our tests, it missed measured formation enthalpies by 0.05 eV per atom and volumes by 1.5% on average. Its competing phases and elements may have used any of our builds. Put on one zero, their energies agreed within 0.13 meV per atom in nine of ten, but about one magnetic run in fifty ended in another state."}, "notes": ["The hull is built from a list of measured and predicted phases of these elements, in the same method. Most of those were relaxed by a learned potential and then loosely by DFT, which in a few left the potential's cell as it was.", "In our tests the cohesive energies of 22 transition metals missed by 0.4 eV per atom on average, and a compound carries its elements' errors in proportion.", "The states at the Fermi level are averaged over about 0.1 eV.", "A label such as Ti1 counts that element's sites, in the structure's order.", "The formation energy is relative to ω-Zr (lower in r²SCAN than its usual form), ω-Ti (lower in r²SCAN than its usual form) and bcc Nb.", "Our list of phases has no other structure of this formula, so none was compared."], "caution": "Some of these results are doubtful; see the notes after them.", "structure": {"cell": {"a": 6.654, "b": 9.062, "c": 9.727}, "sites": [["Zr", "4a", 0, 0, 0], ["Ti", "4a", 0, 0, 0.4982], ["Ti", "8b", 0.25, 0.25, 0.0419], ["Ti", "8d", 0.2427, 0, 0.749], ["Nb", "8c", 0, 0.2431, 0.2838]], "relaxed_in": "r²SCAN", "before_relaxation": {"source": "a calculated one from the Alexandria database", "space_group": "Fmm2", "cell": {"a": 6.687, "b": 8.978, "c": 9.678}, "sites": [["Zr", "4a", 0, 0, 0], ["Ti", "4a", 0, 0, 0.4993], ["Ti", "8b", 0.25, 0.25, 0.0508], ["Ti", "8d", 0.243, 0, 0.75], ["Nb", "8c", 0, 0.2432, 0.2914]]}}, "values": {"formation_energy_eV_per_atom": 0.088, "energy_above_hull_meV_per_atom": 88, "cohesive_energy_eV_per_atom": 5.16, "band_gap_eV": 0.0, "states_at_fermi_level_per_eV_per_atom": 0.96, "unenhanced_sommerfeld_coefficient_mJ_per_K2_per_mol_of_atoms": 2.27, "density_g_per_cm3": 5.85, "volume_Å3_per_atom": 18.33, "magnetic_order": "antiferromagnetic", "kind_of_order_is_decided_in_this_method": true, "net_moment_μB_per_formula_unit": 0.0, "dimensions_of_bonding": 3, "is_polar": true, "nearest_neighbours_Å": {"Ti–Nb": 2.81, "Ti–Ti": 2.84, "Zr–Ti": 2.84}, "neighbours": {"Zr": "10 Ti (8 at 2.84 to 2.97 and 2 at 3.33 Å) and 4 Nb (2 at 3.14 and 2 at 3.53 Å)", "Ti1": "8 Ti (4 at 2.84, 2 at 2.93 and 2 at 2.97 Å), 2 Nb at 3.03 Å and 2 Zr at 3.33 Å", "Ti2": "2 Zr at 2.84 Å, 6 Ti (2 at 2.84, 2 at 3.03 and 2 at 3.33 Å) and 4 Nb (2 at 2.88 and 2 at 3.01 Å)", "Ti3": "4 Nb (2 at 2.81 and 2 at 2.85 Å), 6 Ti at 2.93 to 3.42 Å and 2 Zr at 2.93 and 2.97 Å", "Nb": "9 Ti at 2.81 to 3.03 Å, 2 Zr at 3.14 and 3.53 Å and 2 Nb at 3.33 Å"}, "lowest_mixture_of_other_formulas": [{"formula": "Ti", "share_of_atoms": 0.625}, {"formula": "Nb", "share_of_atoms": 0.25}, {"formula": "Zr", "share_of_atoms": 0.125}], "energy_above_that_mixture_meV_per_atom": 88}, "notes_on_the_results": {"notes": ["DFT reaches this structure both by itself and after a learned potential has taken the relaxation's first steps. No distortion of lower symmetry was looked for, except any that an order of spins or orbitals brings, so the crystal may be unstable against one.", "Only some starts reach its moments, and DFT often gives such a metal moments that the real one lacks, so this one's may not be real."]}, "run_times": {"relaxation_and_ground_state": ["The learned potential PET-MAD, first guess at the structure, which DFT may not use (8 atoms): 20 s on 4 vCPUs (AMD EPYC).", "r²SCAN single point, 21 runs (8 atoms): from 16 s (7×7×7 k-mesh, light settings) to 61 s (7×7×7 k-mesh, spin-polarised, light settings) on 4 vCPUs, summing to 15 min.", "r²SCAN single point, 12 runs (spin-polarised): from 17 s (16 atoms, 144 k-points, light settings) to 39 s (16 atoms, 360 k-points) on 16 vCPUs (AMD EPYC), summing to 5.7 min.", "r²SCAN relaxation, 4 runs: from 15 s (8 atoms, 288 k-points, 4 steps) to 67 s (16 atoms, 144 k-points, spin-polarised, 7 steps) on 16 vCPUs (AMD EPYC), summing to 2.0 min.", "r²SCAN relaxation (8 atoms, 105 k-points, 4 steps): 16 s on 4 vCPUs (AMD EPYC).", "r²SCAN single point, 2 runs (8 atoms, spin-polarised): 44 s (4×4×4 k-mesh) and 1.7 min (288 k-points, light settings) on 4 vCPUs (AMD EPYC).", "r²SCAN single point with band energies (16 atoms, 360 k-points, bands at 140 k-points, spin-polarised): 89 s on 16 vCPUs (AMD EPYC).", "Together these used 3.7 vCPU-hours."]}}